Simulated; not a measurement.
{"formula": "OsSbSe", "space_group": "P2_1/c", "property": "point defect", "of": {"defect": "I on Se's site"}, "method": {"name": "DD-RSH-CAM supercell at one k-point, with the atoms held where r²SCAN left them after a search in PBEsol, and corrected for its size", "program": "VASP 6.6.1, with our DFT code for the band gap and the permittivities, and pydefect 0.10.1 for the correction", "known_error": "Seventeen donors' levels were 0.19 eV from measured ones on average, but the six deeper than 0.1 eV were 0.4 off and the worst 1.7."}, "notes": ["Charges from +1 to −1 were calculated, in a supercell of 48 atoms whose images lie 9.5 Å apart. There, at one mean-value k-point, away from Γ, VASP relaxed eleven defect structures with PBEsol, and then, with r²SCAN, the best at each charge that the defect held. A relaxation stops, often at its first step in the second functional, once it is predicted to gain under 4 meV more in the first or 8 meV in the second, and that gain is counted. One that runs out of steps may have up to 50 meV left. The size correction (after Kumagai and Oba) uses a static permittivity of 24 to 26 by axis.", "Only the nearest neighbours are listed, so longer bonds may be left out.", "The remaining notes are on the crystal's structure and ground state.", "The gap in r²SCAN is typically 20 to 30% too narrow, by our tests.", "With spin–orbit coupling a gap in r²SCAN is usually too narrow, so it needn't be nearer the real one than the gap without."], "caution": "Some of these results are doubtful; see the notes after them.", "values": {"host_band_gap_eV": 1.62, "stable_charges": [1, 0, -1], "transition_levels": [{"charges": "+1/0", "above_valence_band_eV": 1.04, "below_conduction_band_eV": 0.59}, {"charges": "0/-1", "above_valence_band_eV": 1.09, "below_conduction_band_eV": 0.53}]}, "structure": {"cell": {"a": 6.414, "b": 6.338, "c": 6.454, "beta": 112.8}, "sites": [["Os", "4e", 0.2131, 0.0053, 0.2001], ["Sb", "4e", 0.3553, 0.635, 0.121], ["Se", "4e", 0.1502, 0.1331, 0.8175]], "relaxed_in": "r²SCAN", "starting_structure": "a calculated one from the Materials Project"}, "ground_state": {"method": "r²SCAN", "program": "our DFT code", "energy_above_hull_meV_per_atom": 0, "magnetic_order": "none"}, "notes_on_the_results": {"notes": ["VASP then ran DD-RSH-CAM on three of the defect's structures and on the perfect cell, with the atoms held. Those are the states that were stable in r²SCAN or might become so, and the hybrid hasn't tested any other charge. The valence-band top is the perfect cell's highest level, moved by r²SCAN's step from its k-point to the true top, and the gap of 1.6 eV is DD-RSH-CAM's by our DFT code. These values leave out spin–orbit coupling, which narrows the ground state's gap by 0.12 eV. DD-RSH-CAM's share of exact exchange falls from 100% at short range to 6% at long range, which is the inverse of the crystal's electronic permittivity, and is half way between at 0.3 Å. Where a band edge is made of d levels whose shell isn't full, DD-RSH-CAM's gap can be far too wide: by 1 to 3 eV in the monoxides from MnO to NiO (Liu et al., 2020, J. Phys.: Condens. Matter 32, 015502). In our tests it is 0.7 eV too wide in TiO₂, whose shell is empty, and in LiCoO₂, whose cobalt has no moment, it is 6.5 eV where HSE06 gives 4.2.", "As the Fermi level rises through the gap, the defect's charge goes from +1 to 0, then −1. (+1/0) lies 1.04 eV above the valence-band top and 0.59 eV below the conduction-band bottom. (0/−1) lies 1.09 eV above the valence-band top and 0.53 eV below the conduction-band bottom.", "Counting from the valence-band top, the study from r²SCAN's energies, in HSE06's gap of 1.8 eV, has (+1/0) at 1.25 eV; (0/−1) at 1.31 eV. That puts (+1/0) 0.54 eV and (0/−1) 0.48 eV below HSE06's conduction-band bottom.", "At a charge of +1, it has 3 Os at 2.55 to 2.58 Å and 1 Sb at 2.90 Å, where Se had 3 Os at 2.45 to 2.50 Å and 1 Sb at 2.74 Å. At a charge of 0, with one unpaired electron and 62% of the atoms' spin on two Os, it has 3 Os at 2.59 to 2.63 Å and 1 Sb at 2.88 Å, where Se had 3 Os at 2.45 to 2.50 Å and 1 Sb at 2.74 Å. At a charge of −1, it has 3 Os at 2.62 to 2.65 Å and 1 Sb at 2.89 Å, where Se had 3 Os at 2.45 to 2.50 Å and 1 Sb at 2.74 Å.", "The charge 0 is stable by only 0.03 eV, which is within this method's error, so it may not be stable at all."]}, "run_times": {"this_property": ["Our DFT code, r²SCAN DFPT permittivity and Born charges with their ground state (12 atoms, 96 k-points, further k-points of its own for the field's response): 62 s on 16 vCPUs (AMD EPYC).", "Our DFT code, RPA@r²SCAN dielectric matrix at one q-point with its ground state (12 atoms, 4 k-points, 1,009 empty bands, 150 eV screening cutoff): 23 s on 16 vCPUs (AMD EPYC).", "Our DFT code, DD-RSH-CAM single point (12 atoms, 72 k-points): 3.2 min on 16 vCPUs (Intel Xeon).", "Our DFT code, DD-RSH-CAM's screened stand-in single point with band energies (12 atoms, 72 k-points, bands at 7 k-points): 7.2 min on 16 vCPUs (Intel Xeon).", "Our DFT code, r²SCAN single point (12 atoms, 40 k-points): 10 s on 4 vCPUs (Intel Xeon).", "Our DFT code, HSE06 single point with band energies (12 atoms, 72 k-points, bands at 7 k-points): 4.8 min on 16 vCPUs (Intel Xeon).", "Our DFT code, r²SCAN single point with band energies (12 atoms, 80 k-points, bands at 4 k-points): 17 s on 4 vCPUs (Intel Xeon).", "Our DFT code, r²SCAN DFPT Γ-point phonons, permittivity and Born charges with their ground state (12 atoms, 96 k-points, further k-points of its own for the field's response): 1.8 min on 16 vCPUs (Intel Xeon).", "pydefect, finite-size charge corrections, 12 runs: 2 to 3 s each on 4 vCPUs (AMD EPYC), summing to 26 s.", "Its runs, timed or not, include those on the perfect crystal, and the semilocal search for the defect's structures."]}}